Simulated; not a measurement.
{"formula": "ZrAuZn2", "space_group": "F-43m", "property": "optical response and colour of a metal", "method": {"name": "r²SCAN", "program": "dft", "known_error": "In our tests on 21 metals, its reflectance near 633 nm missed the measured one by 4 percentage points in the median, but by 19 to 28 in copper, TiN and AuAl₂, and in an earlier test by 38 in VN."}, "notes": ["The spectrum is that of independent particles, without local fields or spin–orbit coupling. The free electrons' damping isn't calculated, but taken as 0.1 eV. The transitions between bands are smeared by 0.1 eV, and their lifetimes, which would smooth peaks and dips, are left out.", "A reflectance is a flat surface's at normal incidence, and the colour is that of its mirror reflection in daylight. They and ε are means over polarisations. The film is free-standing and has that mean ε, and the sunlight is AM1.5G. The sphere is far smaller than the wavelength, and a value for a range is a mean over photon energy. The dip is the lowest clear local minimum from 390 to 750 nm, and its place is only rough.", "r²SCAN puts the filled d bands of Au too high, so any transitions from them begin too low, in a true metal by some tenths of an eV.", "The lowest plasmon is taken as the first energy at which ε₁ rises through zero with an ε₂ under 2, or under 5 if that zero is sharp. The strongest peak of energy loss can lie far higher. Over 8 eV ε₁ often grazes zero, so the plasmon can be many eV wide, and another zero could have counted. Its energy hasn't been tested against measurement."], "caution": "The crystal's structure or ground state is in some doubt; see the notes after the results.", "structure": {"cell": {"a": 6.469}, "sites": [["Zr", "4a", 0, 0, 0], ["Au", "4c", 0.25, 0.25, 0.25], ["Zn", "4b", 0.5, 0.5, 0.5], ["Zn", "4d", 0.75, 0.75, 0.75]], "relaxed_in": "r²SCAN", "starting_structure": "a calculated one from the Open Quantum Materials Database"}, "values": {"unscreened_plasma_energy_of_free_electrons_eV": 5.18, "lowest_plasmon_eV": 13.55, "interband_onset_eV": 0.46, "reflectance_percent": {"450 nm": 47, "550 nm": 45, "633 nm": 53, "650 nm": 54}, "permittivity_at_633_nm": {"ε1": 0.06, "ε2": 19}, "dip_in_reflectance": {"wavelength_nm": 530, "reflectance_percent": 44}, "interband_ε2": {"0.5 eV": 1.4, "0.75 eV": 4.1, "1 eV": 14, "1.25 eV": 20, "1.5 eV": 25, "2 eV": 18, "3 eV": 18, "5 eV": 9.2}, "colour_CIELAB": {"L*": 74, "a*": 5, "b*": 0, "C*": 5}, "sunlight_absorbed_by_an_opaque_piece_percent": 47, "daylight_through_a_10_nm_film_percent": 28, "absorption_of_a_small_sphere_in_water_um2_per_um3": {"400 to 700 nm": 13, "700 to 1350 nm": 5.1}, "mean_interband_ε2_from_800_to_2500_nm": 13}, "ground_state": {"method": "r²SCAN", "program": "dft", "energy_above_hull_meV_per_atom": 53, "magnetic_order": "none"}, "notes_on_the_results": {"notes": ["The mean ε₁ first rises through zero at 0.89 eV, but with an ε₂ of 11 that is too damped to count as a plasmon. The lowest zero that is sharp, or has little loss, is the plasmon at 13.55 eV.", "Up to 8 eV, the mean ε₂ of the transitions between bands has local peaks of 26 at 1.6 eV, 18 at 3.0 eV, 12 at 5.6 eV and 9.1 at 6.8 eV. It first reaches 1 at 0.46 eV. A clear window, in which it stays under 1 just above the plasmon, is looked for only where the plasmon lies under 5 eV.", "Between 0.5 and 5 eV, a small sphere of it in water absorbs with its most prominent peak at 0.85 eV, where its cross-section for each volume is 9.1 μm² per μm³ and ε is −4.3 + 9.9i. By 5 eV that cross-section has risen further, to 47. The sphere's plasmon needs ε₁ near −3.5 and a small ε₂.", "The remaining notes are on the crystal's structure and ground state.", "The crystal lies 53 meV per atom above another structure of this formula, one from Alexandria in space group Cmcm."]}, "run_times": {"this_property": ["r²SCAN single point with independent-particle optics (4 atoms, 1,024 k-points, 54 bands, k·p interpolation between the k-points): 58 s on 4 vCPUs (Intel Xeon)."]}}